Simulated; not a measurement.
{"formula": "BaMg4AgIn2", "space_group": "R-3m", "property": "electric field gradients and quadrupole couplings", "method": {"name": "r²SCAN", "program": "dft", "known_error": "In our tests on 74 crystals, 83 quadrupole couplings of various elements lay typically 10% from the measured ones, and within 25% four times in five, though small ones can be far off."}, "notes": ["The gradients are for atoms at rest. Vzz is the tensor's principal value of largest size. A coupling is the size of eQVzz/h, for the isotope's tabulated quadrupole moment Q (Stone, IAEA, INDC(NDS)-0833, 2021). A site's number counts its element's sites in the structure's order.", "Spin–orbit coupling is left out, which can move the gradients at and beside In. In our tests it moved some heavy elements' by next to nothing, and Bi's in Bi₂Se₃ by over half."], "values": {"sites": {"Ba": {"Vzz_1e21_V_per_m2": -2.39, "asymmetry": 0.0, "isotope": "137Ba", "quadrupole_coupling_size_MHz": 13.7, "highest_NQR_line_MHz": 6.83}, "Mg1": {"Vzz_1e21_V_per_m2": 0.4, "asymmetry": 0.0, "isotope": "25Mg", "quadrupole_coupling_size_MHz": 1.9, "highest_NQR_line_MHz": 0.571}, "Mg2": {"Vzz_1e21_V_per_m2": 0.85, "asymmetry": 0.0, "isotope": "25Mg", "quadrupole_coupling_size_MHz": 4.11, "highest_NQR_line_MHz": 1.23}, "Ag": {"Vzz_1e21_V_per_m2": 3.86, "asymmetry": 0.0}, "In": {"Vzz_1e21_V_per_m2": 9.64, "asymmetry": 0.0, "Vzz_axis": "along c", "isotope": "115In", "quadrupole_coupling_size_MHz": 180, "highest_NQR_line_MHz": 30.0}}}, "structure": {"cell": {"a": 4.917, "c": 30.012}, "sites": [["Ba", "3a", 0, 0, 0], ["Mg", "6c", 0, 0, 0.137], ["Mg", "6c", 0, 0, 0.4113], ["Ag", "3b", 0, 0, 0.5], ["In", "6c", 0, 0, 0.2479]], "relaxed_in": "r²SCAN", "starting_structure": "a calculated one from the Alexandria database"}, "ground_state": {"method": "r²SCAN", "program": "dft", "energy_above_hull_meV_per_atom": 106, "magnetic_order": "none"}, "notes_on_the_results": {"notes": ["By Löwdin's projections, In's p orbital along the axis of Vzz holds 1.06 electrons, and the two across it 1.17 each on average. These counts move charge from anions to cations, so they compare only between sites with like neighbours, and to about 0.03 electron. In our tests an imbalance of under 0.2 electron followed the gradient poorly.", "At Ba, Mg1, Mg2 and Ag, a coarser mesh of k-points may change the gradient by up to a quarter, or by 0.04 × 10²¹ V/m² where it is small."]}, "run_times": {"this_property": ["r²SCAN single point with electric field gradients, 2 runs (8 atoms): 9 s (1,323 k-points) and 12 s (2,646 k-points) on 16 vCPUs (AMD EPYC).", "r²SCAN single point (8 atoms, 400 k-points): 15 s on 4 vCPUs (AMD EPYC).", "Together these used 6.6 vCPU-minutes."]}}